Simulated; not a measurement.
{"defect": "a dangling bond on In, backed by two As and two O", "passivant": "F", "place": "1.0 Å into the InAs from interface 1, the upper cation-terminated (001) face of InAs under Al₂O₃", "stack": "Al₂O₃ on In-terminated InAs(001)", "series": ["one dangling bond's passivants (at H100, a dangling bond on In, backed by two As and two O) in a stack of Al₂O₃ on In-terminated InAs(001), by the passivant", "F on the dangling bonds in a stack of Al₂O₃ on In-terminated InAs(001)"], "model": "The clean cell has 256 atoms and is 12.2 × 12.2 Å in the plane. It repeats 16 Å of InAs and 13 Å of amorphous Al₂O₃, with no vacuum. The cell is a periodic stack of 16 Å of InAs(001), at its own r²SCAN lattice in the plane, and 13 Å of amorphous Al₂O₃, of about 3.2 g/cm³. The channel's two faces have 34 In–O and 2 In–H bonds. The film has just enough oxygen to close every shell. The learned potentials NEP89 and PET-MAD melted the film and cooled it over about 140 ps, with restraints that kept the faces' chosen bonds, the layers and a small dipole, and kept it from crystallising. It was chosen from several such quenches for a clean gap and a weak field in the channel, in r²SCAN. r²SCAN made and undid 24 defects in it, to let it settle, and relaxed its atoms and its period. A real interface has many local structures, and this is only one model.", "method": "Plane-wave PAW DFT in our DFT code, with waves that fade out about a cutoff of 510 eV and end at 561, the one k-point (¼, ¼, ¼) and 0.01 eV of Gaussian smearing. The meta-GGA r²SCAN and the screened hybrid HSE06 each relaxed all the atoms, at a fixed lattice. The learned potential PET-MAD, which knows no charge, relaxed 11 starts of the bare defect and 40 with the passivant, and proposed their forms. Rough neutral single points, and then the relaxed states' orbitals, suggested which charges could be stable with the Fermi level between about -1.6 and 2.5 eV on HSE06's scale below. No charge past ±4 was tried, nor past ±2 in a cell that differs from the clean one only by an O atom or an added H. r²SCAN relaxed the likeliest forms, and any that were built by rule, with the charge +1 or 0 when bare and 0 with the passivant. In each charge that the passivated one held, it also relaxed any new form among the lowest two that another learned potential found from those forms and 32 or more distortions. For the passivated defect that search had two rounds, whose starts and forms are counted together, repeats included. The second had more and other distortions, and handed up to twice as many forms to r²SCAN. HSE06 relaxed the lowest of them, and further starts. Each charge's lowest state was then solved again with a free spin and a search for lower electronic states. A charge counts only if it stays at the defect, and its periodic images are removed by this study's own solution of Komsa and Pasquarello's model for layered dielectrics. The single points are only of the charges that HSE06 holds. So small a cell can't show a shallow level. A layer's band edges are calculated apart, in the same functional on a k-mesh, and lined up by the potential at its inner atoms. They are the bulk material's, and lack a thin layer's confinement, though a monolayer's are those of the lone sheet. A crystal's have r²SCAN's shift from spin–orbit coupling, which nothing else has, and a glass's lie in the tails of its bands. No energy has vibrations or temperature.", "known_errors": "Against 10 measured activation energies of H₂'s reaction with dangling bonds and of the H's loss, with zero-point terms, HSE06 was 0.35 eV off on average (16% of their size). That missed our marks, but beat predicting no change between like cases. The others' mean misses were: HISS 0.36 eV (17%), r²SCAN 0.39 eV (18%). At the Si and Ge of a channel, its barriers counted from H₂ in the gas were on average 0.33 eV too low (21%), and its energies to free an H atom 0.48 eV too high (18%). Some of the measured barriers count from H₂ dissolved in the oxide, which could move that first error by 0.1 eV (6%) either way. Those are all in Si, SiGe, SiC or SiO₂, and no other material's, passivant's or step's energy was checked. r²SCAN's anharmonic X–H stretches were on average 2.6% from 12 measured ones, some of them on free surfaces. That failed our check, as it did no better between like cases than predicting no change. Against 10 measured levels of dangling bonds at Si and SiC under SiO₂, HSE06 was 0.58 eV off on average (28% of the gap). That failed our check, as it did no better between like cases than predicting no change. On Si its +1/0 levels were on average 0.31 eV too low (28%), and its 0/−1 levels 0.13 eV too high (12%). On SiC those of a C adatom over a second-layer C, which may not be the measured centre, were 2.01 eV too high (62%). Against 46 measured levels of main-group defects in bulk crystals, placed in the middle of such stacks' channels, HSE06 gave a value for 43, and was 0.13 eV off on average (7% of the gap). That missed our marks, but beat predicting no change between like cases. Against 24 measured levels of transition metals placed likewise, HSE06 was 0.18 eV off on average (13% of the gap). That passed our check. Against 9 measured levels in insulators, which are less surely assigned, HSE06 gave a value for 7, and was 0.54 eV off on average (8% of the insulator's calculated gap), mostly too low. That missed our marks, but beat predicting no change between like cases. Against 36 measured valence offsets at insulators, HSE06 was 0.73 eV off on average (36% of their size), mostly too low. That missed our marks, but beat predicting no change between like cases. HSE06's isotropic hyperfine couplings were a median of 22% from 9 measured ones. That missed our marks, but beat predicting no change between like cases. This stack's HSE06 barrier for holes from InAs into amorphous Al₂O₃, as a mean over its interfaces, is 0.59 eV (22%) under the median of 2 laboratories' measurements. This stack's HSE06 barrier for electrons from the valence edge of InAs into amorphous Al₂O₃, as a mean over its interfaces, is 0.10 eV (3%) under the median of 2 laboratories' measurements. A 4×4 k-mesh moved r²SCAN's formation energies of seven defects by up to 0.03 eV (about 1%) in a stack on Si that is 12 Å wide, and a Si vacancy's by 0.18 eV (about 5%) in one of 11 Å. The search for forms had one round unless the method says two, and it can miss a lower one, above all in a glass. After one round, a harder search put some charge over 0.1 eV lower in r²SCAN in 18 of 70 random defects, by 0.55 eV on average (19% of those formation energies) and up to 1.3. After two, a third round did so in 8 of 50 others, by 0.47 eV on average (23% of those formation energies) and up to 1.0. A state with fewer than two unpaired electrons had our DFT code's light search for lower electronic states, and its standard one lowered none of 180 such states. In 139 defects, VASP's r²SCAN levels on the same structures differed by 0.02 eV on average (0.8% of the first layer's HSE06 gap). In 73 cases drawn at random, a wider search from another seed found a passivated form over 0.1 eV lower in r²SCAN for 21, by up to 3.44 eV (74% of its binding energy). In 69 cases, VASP's r²SCAN binding energy on the same structures differed by 0.03 eV on average (0.5%).", "notes": ["The stack was built round an H atom at this site, so a larger passivant may have less room than one that was there as the insulator grew.", "In each charge the search preferred forms in which the passivant stays as a cap on that atom. One with other bonds can be lower.", "In HSE06 the passivant isn't only a cap, as it also bonds to other atoms: in charge 0, Al200. Such a charge's energies aren't those of one bond.", "The lone interstitial: In HSE06's charge +1 it brings the new bonds As47–F257 and In53–F257. In HSE06's charge −1 it makes no bond.", "Bare: None of the other charges that were tried gave HSE06 a deep level in that range. This cell can't show a shallow level.", "With the passivant: No other charge was run, as no form had an orbital at the defect that could take one in that range. This cell can't show a shallow level."], "conventions": "Edges, levels and orbitals count from each functional's own valence edge of InAs, where that layer comes nearest to the bare defect, though a lone interstitial inside that layer counts from the edge at its own place. A built-in field makes that edge vary with depth, which moves any energy that changes the charge. A binding energy is what it takes to remove the passivant, and a reaction energy is negative where passivation gives energy off. An energy at an edge or at mid-gap has the Fermi level there in InAs, and each defect in its lowest held charge. Atoms keep their numbers in the clean stack, added ones follow those, and z runs across the layers. Each near atom is at its periodic image nearest the defect, so a bond may cross the cell's edge. An IAO charge is an atom's charge in our DFT code's intrinsic atomic orbitals.", "band_edges_eV": {"HSE06": {"InAs": {"valence": 0.0, "conduction": 0.25}, "amorphous Al₂O₃": {"valence": -2.34, "conduction": 3.1}}, "HISS": {"InAs": {"valence": 0.0, "conduction": 0.55}, "amorphous Al₂O₃": {"valence": -2.86, "conduction": 3.65}}, "TASK": {"InAs": {"valence": 0.0, "conduction": 0.57}, "amorphous Al₂O₃": {"valence": -1.87, "conduction": 4.25}}, "r²SCAN": {"InAs": {"valence": 0.0, "conduction": -0.02}, "amorphous Al₂O₃": {"valence": -1.74, "conduction": 2.64}}}, "binding_energy_eV": {"against a free F atom": {"at the valence edge": {"HSE06": 3.11, "HISS": 3.11}, "at mid-gap": {"HSE06": 3.24, "HISS": 3.38}, "at the conduction edge": {"HSE06": 3.36, "HISS": 3.66}}}, "reaction_energy_at_mid-gap_eV": {"exchanging atoms with F₂ molecules": {"HSE06": -2.46, "HISS": -2.73}}, "effect on the gap of InAs": {"bare, it has the charge +1 across the gap, as a fixed charge or an ionised donor; with the passivant, it is neutral across the gap": ["HSE06", "HISS"]}, "lowest_held_charges_as_the_Fermi_level_rises_through_that_gap": {"bare": {"HSE06": ["+1"], "HISS": ["+1"], "TASK": ["+1"]}, "passivated": {"HSE06": ["0"], "HISS": ["0"], "r²SCAN": ["0"]}}, "charge_transition_levels_eV": {"bare": "No deep level was found.", "passivated": "No deep level was found."}, "agreement_of_the_functionals": {"spread_of_the_binding_energy_at_mid-gap": "0.14 eV, or 4% of HSE06's binding energy", "all_give_the_reaction_with_the_elements_one_sign": true, "all_give_one_effect_on_the_gap": true}, "bare_at_mid-gap_in_HSE06": [{"charge": "+1", "net_spin_moment_mu_B": 0, "atoms": [{"atom": "In88", "bonds_angstrom": {"O91": 2.162, "O227": 2.255, "As79": 2.569, "As80": 2.622}, "bond_angles_degrees": [78.3, 89.5, 93.9, 121.9, 135.5, 136.9], "iao_charge": 0.77, "iao_charge_in_the_clean_stack": 0.64}, {"atom": "In84", "bonds_angstrom": {"O92": 2.093, "O96": 2.282, "As75": 2.567, "As76": 2.695}, "bond_angles_degrees": [88.0, 92.6, 100.4, 113.2, 124.1, 138.6], "iao_charge": 0.8, "iao_charge_in_the_clean_stack": 0.85}, {"atom": "O167", "bonds_angstrom": {"Al185": 1.745, "Al192": 1.784, "In87": 2.342}, "bond_angles_degrees": [92.3, 96.2, 171.4], "iao_charge": -0.91, "iao_charge_in_the_clean_stack": -0.9}, {"atom": "O198", "bonds_angstrom": {"Al142": 1.736, "Al217": 1.777, "Al156": 2.016}, "bond_angles_degrees": [92.7, 107.0, 129.3], "iao_charge": -0.9, "iao_charge_in_the_clean_stack": -0.89}, {"atom": "Al232", "bonds_angstrom": {"O150": 1.822, "O141": 1.852, "O125": 1.898, "O218": 1.945, "O129": 2.091}, "iao_charge": 1.33, "iao_charge_in_the_clean_stack": 1.3}], "new_bonds_angstrom": {"In87–O167": 2.34, "Al156–O198": 2.02, "O186–Al255": 2.2}, "broken_bonds_angstrom": {"In84–O167": 3.15, "O198–Al232": 2.85}, "largest_move_of_a_host_atom_angstrom": {"within 5 Å": 0.64, "beyond": 0.71}, "included_correction_for_periodic_images_eV": 0.06}], "passivated_in_HSE06": [{"charge": "0", "net_spin_moment_mu_B": 0, "atoms": [{"atom": "F257", "bonds_angstrom": {"Al200": 1.878, "In88": 2.177}, "bond_angles_degrees": [96.0], "iao_charge": -0.54}, {"atom": "In88", "bonds_angstrom": {"O91": 2.165, "F257": 2.177, "O227": 2.278, "As79": 2.579, "As80": 2.634}, "iao_charge": 0.84, "iao_charge_in_the_clean_stack": 0.64}], "new_bonds_angstrom": {"In88–F257": 2.18, "Al200–F257": 1.88}, "largest_move_of_a_host_atom_angstrom": {"within 5 Å": 0.25, "beyond": 0.09}, "included_correction_for_periodic_images_eV": 0.0, "near_atoms_angstrom": {"In88": [0.55, 0.91, -0.26], "F257": [-0.55, -0.91, 0.26], "O227": [-0.43, 1.3, 1.76], "Al200": [-0.78, -0.48, 2.07], "O126": [1.06, -0.71, 2.14], "As80": [2.03, -0.88, -1.49], "O91": [2.29, 1.54, 0.85], "As79": [-1.27, 2.24, -1.51], "O99": [-2.47, -0.97, 1.65], "Al151": [2.04, 0.75, 2.42], "Al247": [1.1, -2.49, 2.28], "In72": [0.33, -2.42, -2.8], "In87": [-3.0, -2.4, 0.21], "Al188": [-0.08, 2.48, 3.03], "O228": [-0.56, -3.09, 2.35], "Al185": [-3.62, 0.33, 1.81], "O148": [-1.11, -0.75, 3.86], "As77": [-1.3, -3.9, -1.25], "In81": [3.31, 3.3, 0.29]}}], "higher_forms_with_the_passivant": {"charge 0": {"r²SCAN": [{"eV_higher": 0.24, "net_spin_moment_mu_B": 0, "new_bonds_angstrom": {"In88–F257": 2.23}}]}}, "run_times": ["r²SCAN relaxation in our DFT code, 5 runs (255 to 257 atoms): 126 to 828 s each on 16 vCPUs (AMD EPYC, AMD EPYC 9755, Intel Xeon).", "search of the defect's forms with the learned potential PET-MAD, 5 runs (255 to 257 atoms): 170 to 281 s each on 16 vCPUs (AMD EPYC, Intel Xeon).", "r²SCAN single point with a search for lower states in our DFT code (256 atoms): 169 s on 32 vCPUs (Intel Xeon).", "r²SCAN rough single points on the proposed forms in our DFT code, 8 runs (255 to 257 atoms): 51 to 803 s each on 16 vCPUs (AMD EPYC 9755, Intel Xeon, Intel Xeon 6975P-C, Intel Xeon Platinum 8375C).", "HSE06 relaxation in our DFT code, 5 runs (256 to 257 atoms): 21 to 37 s each on one H100.", "HSE06 single point with a search for lower states in our DFT code (256 atoms): 52 s on one H200.", "HSE06 relaxation in our DFT code, 3 runs (255 atoms): 342 to 1,301 s each on 32 vCPUs (AMD EPYC, Intel Xeon).", "HSE06 single point with a search for lower states in our DFT code (255 atoms): 1,374 s on 32 vCPUs (AMD EPYC).", "HISS single point with a search for lower states in our DFT code (255 atoms): 1,098 s on 32 vCPUs (AMD EPYC).", "HISS single point with a search for lower states in our DFT code (256 atoms): 79 s on one H200.", "TASK single point with a search for lower states in our DFT code, 2 runs (255 to 256 atoms): 122 to 172 s each on 32 vCPUs (AMD EPYC).", "r²SCAN relaxation in our DFT code, 19 runs (256 to 257 atoms): 13 to 46 s each on one H100.", "relaxations with a learned potential, and not DFT, 6 runs (256 to 257 atoms): 6 to 14 s each on one shared H100.", "r²SCAN single point with a search for lower states in our DFT code, 3 runs (256 to 257 atoms): 15 s each on one H100.", "HSE06 single point with a search for lower states in our DFT code, 3 runs (256 to 257 atoms): 50 to 51 s each on one H100.", "HISS single point with a search for lower states in our DFT code (256 atoms): 71 s on one H100."]}